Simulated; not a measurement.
{"formula": "Cd3AsI2Cl", "space_group": "Pm", "property": "Bader charges", "method": {"name": "r²SCAN+rVV10, with Bader's analysis of the density", "program": "our DFT code", "known_error": "In our tests on over 100 crystals, our DFT code's and VASP's mean charges of an element differed by 0.01 e in the median, and by about 0.3 e at most, in perchlorates, where our DFT code's match a calculation with all the electrons."}, "notes": ["Sites are numbered by element in the order of the structure's list, and are given only where an element's atoms differ by 0.05 e or more.", "A Bader charge is not an oxidation state: in a salt it's usually smaller, and in an alloy it also counts how the atoms share the space.", "Our own script averages the atoms' charges, and gives any maximum of the density on a bond between two like atoms of a non-metal or metalloid to those atoms.", "The values leave out spin–orbit coupling.", "The remaining notes are on the crystal's structure and ground state.", "The gap in r²SCAN+rVV10 is typically 20 to 30% too narrow, by our tests."], "caution": "The crystal's structure or ground state is in some doubt; see the notes after the results.", "values": {"mean_charges_e": {"Cd": 0.75, "As": -0.67, "I": -0.45, "Cl": -0.67}, "charges_of_unlike_sites_e": {"Cd1": 0.81, "Cd2": 0.71, "Cd3": 0.72, "I1": -0.41, "I2": -0.5}, "mean_basin_volumes_Å3": {"Cd": 23.3, "As": 31.4, "I": 47.2, "Cl": 33.5}}, "structure": {"cell": {"a": 6.942, "b": 4.552, "c": 7.35, "beta": 80.82}, "sites": [["Cd", "1a", 0, 0, 0], ["Cd", "1a", 0.1968, 0, 0.4756], ["Cd", "1b", 0.4735, 0.5, 0.8327], ["As", "1a", 0.3242, 0, 0.7813], ["I", "1a", 0.8236, 0, 0.3688], ["I", "1b", 0.3641, 0.5, 0.2566], ["Cl", "1b", 0.8396, 0.5, 0.8719]], "relaxed_in": "r²SCAN+rVV10", "starting_structure": "a calculated one, made by putting other elements into a structure from the Materials Project or the Crystallography Open Database and relaxing it with the learned potential PET-OMat"}, "ground_state": {"method": "r²SCAN+rVV10", "program": "our DFT code", "energy_above_hull_meV_per_atom": 38, "magnetic_order": "none"}, "notes_on_the_results": {"notes": ["The remaining notes are on the crystal's structure and ground state.", "The crystal's relaxation moved far from the starting structure."]}, "run_times": {"this_property": ["Our DFT code, r²SCAN+rVV10 single point with Bader charges (7 atoms, 168 k-points): 49 s on 4 vCPUs (Intel Xeon)."]}}